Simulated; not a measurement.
{"formula": "Co3O2(BO3)", "space_group": "Pbam", "property": "magnetic ground state among collinear orders", "method": {"name": "r²SCAN+U (U = 2.3 eV on Co)", "program": "dft", "known_error": "On oxides and halides with a U in our tests, it told rightly whether a magnet has a net moment or is an antiferromagnet in 158 of 184, missed measured ordered moments by 0.3 μB on average, and gave an order to 10 of 11 that really have none. Its competing phases and elements may have used one too. Put on one zero, their energies agreed within 0.13 meV per atom in nine of ten, but about one magnetic run in fifty ended in another state."}, "notes": ["The moments are spins alone, and a site's is that within a sphere whose radius is about 0.4 of its atom's shortest bond.", "A label such as Co1 counts that element's sites, in the structure's order.", "In our tests on oxides, the gap in r²SCAN with a U missed measured ones by 0.5 eV on average, and was about as often too wide as too narrow."], "caution": "Some of these results are doubtful; see the notes after them.", "values": {"magnetic_order": "ferrimagnetic", "kind_of_order_is_decided_in_this_method": true, "net_moment_μB_per_formula_unit": 3.0, "magnetisation_T": 0.42, "site_moments_μB": {"Co1": 2.56, "Co2": -2.57, "Co3": 0.09, "Co4": 2.55, "O1": 0.07, "O2": -0.05, "O3": 0.04, "O5": 0.09}, "list_of_orders": [{"order": "the ground state's order (spins opposed in none of the Co1–Co1 pairs at 2.96 Å, none of the Co1–Co4 pairs at 3.07 Å, all of the Co2–Co4 pairs at 3.32 Å and all of the Co1–Co2 pairs at 4.89 Å)", "energy_meV_per_magnetic_atom": -18.1}, {"order": "spins opposed in none of the Co1–Co1 pairs at 2.96 Å, 1/4 of the Co1–Co4 pairs at 3.07 Å, 3/4 of the Co2–Co4 pairs at 3.32 Å and all of the Co1–Co2 pairs at 4.89 Å", "energy_meV_per_magnetic_atom": -13.8}, {"order": "spins opposed in none of the Co1–Co1 pairs at 2.96 Å, half of the Co1–Co4 pairs at 3.07 Å, all of the Co2–Co4 pairs at 3.32 Å and half of the Co1–Co2 pairs at 4.89 Å", "energy_meV_per_magnetic_atom": -12.2}, {"order": "spins opposed in all of the Co1–Co1 pairs at 2.96 Å, half of the Co1–Co4 pairs at 3.07 Å, all of the Co2–Co4 pairs at 3.32 Å and half of the Co1–Co2 pairs at 4.89 Å", "energy_meV_per_magnetic_atom": -6.9}, {"order": "parallel spins", "energy_meV_per_magnetic_atom": 0}]}, "structure": {"cell": {"a": 9.318, "b": 12.009, "c": 2.962}, "sites": [["Co", "2a", 0, 0, 0], ["Co", "2d", 0, 0.5, 0.5], ["Co", "4g", 0.2428, 0.3878, 0], ["Co", "4h", 0.0029, 0.7762, 0.5], ["B", "4g", 0.235, 0.6394, 0], ["O", "4g", 0.1189, 0.1415, 0], ["O", "4g", 0.1586, 0.5403, 0], ["O", "4g", 0.1608, 0.7388, 0], ["O", "4h", 0.1165, 0.3585, 0.5], ["O", "4h", 0.1249, 0.9194, 0.5]], "relaxed_in": "r²SCAN+U (U = 2.3 eV on Co)", "starting_structure": "a measured one from the Crystallography Open Database"}, "measured": ["The measured magnetic order is ferrimagnetic, by neutron diffraction, at low temperature (quoted by Kazak et al., arXiv:2009.05725, 2020).", "The measured ordered moment of its Co atoms is 3.8 μB, the largest of four cobalt sites, at a low temperature, by neutron diffraction (quoted by Kazak et al., arXiv:2009.05725, 2020).", "A real order can be non-collinear, or repeat over a longer distance than any of the few arrangements that are calculated.", "An ordered moment that is measured by neutrons includes the orbital part, and in an antiferromagnet is lowered by zero-point fluctuations of the spins, while a calculated one is the spin within a sphere."], "ground_state": {"method": "r²SCAN+U", "program": "dft", "energy_above_hull_meV_per_atom": 27}, "notes_on_the_results": {"notes": ["By their coarse meshes of k-points, the list's energies can be several meV off.", "Spins are parallel out to 3.07 Å, and opposed in all of the Co2–Co4 pairs at 3.32 Å and in all at 4.45 Å.", "This is the lowest state found from 58 collinear starts. The list's distances and energies, per magnetic atom, are from rougher runs with fewer k-points, on the structure relaxed from parallel spins. With the two compared states relaxed and with the full k-points, this state lies 18.4 meV per magnetic atom below parallel spins. The list leaves out further states, from −10.8 up. The atoms that count as magnetic here are 2/3 of the Co.", "The electrons with a U may settle in several states, and this is the lowest that a search found in this cell. A run that starts from free atoms' orbitals, with high parallel spins, ends instead in a metal. Before DFT's relaxation, which may have begun from a structure that a learned potential had relaxed, that lies 62 meV per atom above the lowest state that a search of the orbitals finds."]}}